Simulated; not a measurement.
{"formula": "SnGe3Te4", "space_group": "Pmn2_1", "property": "large polarons", "method": {"name": "r²SCAN+rVV10, by Fröhlich's model and Feynman's solution of it, from the band masses, the Born charges and the vibrations at Γ, with the response to a field in r²SCAN", "program": "dft", "known_error": "In our tests on six simple semiconductors and halides, the electrons' coupling lay within 20% of the value that follows from measurements in five (listed by Devreese, arXiv:cond-mat/0004497) and was half of it in CuCl (whose measured phonon we took from memory), and holes, edges of d or f bands and compounds of Pb, Bi or Po weren't tested."}, "notes": ["The values leave out spin–orbit coupling.", "The remaining notes are on the crystal's structure and ground state.", "Without spin–orbit coupling, a narrow gap in r²SCAN+rVV10 of a compound of Sb, Te, Hg or Tl can be too wide as well as too narrow."], "caution": "Some of these results are doubtful; see the notes after them.", "structure": {"cell": {"a": 12.126, "b": 6.128, "c": 6.145}, "sites": [["Sn", "2a", 0, 0.2387, 0], ["Ge", "2a", 0, 0.7777, 0.4872], ["Ge", "4b", 0.2495, 0.2838, 0.4846], ["Te", "2a", 0, 0.2435, 0.5167], ["Te", "2a", 0, 0.7458, 0.033], ["Te", "4b", 0.2435, 0.7411, 0.5326]], "relaxed_in": "r²SCAN+rVV10", "starting_structure": "a calculated one from the Alexandria database"}, "values": {"electron_frohlich_coupling": null, "electron_polaron_binding_meV": null, "electron_polaron_mass_m_e": null, "hole_frohlich_coupling": null, "hole_polaron_binding_meV": null, "hole_polaron_mass_m_e": null, "mean_longitudinal_polar_phonon_meV": null}, "ground_state": {"method": "r²SCAN+rVV10", "program": "dft", "energy_above_hull_meV_per_atom": 41, "magnetic_order": "none"}, "notes_on_the_results": {"notes": ["A vibration at Γ is imaginary, at 40i cm⁻¹, so the crystal would distort. That vibration's kinetic energy is 66% Ge and 33% Te. The model can't be solved with that vibration. ε∞, which doesn't depend on the vibrations, is 41.49."]}, "run_times": {"this_property": ["r²SCAN+rVV10 finite-difference Γ-point phonons with their ground state, 2 runs (16 atoms): 7.5 min (100 k-points) and 24 min (392 k-points) on 16 vCPUs (AMD EPYC).", "r²SCAN DFPT permittivity and Born charges with their ground state (16 atoms, 100 k-points, 630-point k-mesh for the density and further k-points of its own for the field's response): 8.0 min on 32 vCPUs (AMD EPYC).", "r²SCAN+rVV10 single point with band energies, 6 runs (16 atoms, 48 k-points): from 11 s (bands at 16 k-points) to 47 s (bands at 106 k-points) on 16 vCPUs (AMD EPYC), summing to 2.3 min.", "r²SCAN+rVV10 single point with band energies, 3 runs (16 atoms, 48 k-points, bands at 1 k-point): 21 to 24 s each on 4 vCPUs (AMD EPYC), summing to 67 s.", "Together these used 13 vCPU-hours."]}}